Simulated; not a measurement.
{"formula": "BaMgPt2Ga", "space_group": "I-4m2", "property": "Bader charges", "method": {"name": "r²SCAN, with Bader's analysis of the density", "program": "our DFT code", "known_error": "In our tests on over 100 crystals, our DFT code's and VASP's mean charges of an element differed by 0.01 e in the median, and by about 0.3 e at most, in perchlorates, where our DFT code's match a calculation with all the electrons."}, "notes": ["A Bader charge is not an oxidation state: in a salt it's usually smaller, and in an alloy it also counts how the atoms share the space.", "Our own script averages the atoms' charges, and gives any maximum of the density on a bond between two like atoms of a non-metal or metalloid to those atoms.", "Electrons between the atoms, as in an electride, count as an atom's unless the density has a maximum there.", "The values leave out spin–orbit coupling."], "values": {"mean_charges_e": {"Ba": 1.28, "Mg": 1.56, "Pt": -1.59, "Ga": 0.35}, "mean_basin_volumes_Å3": {"Ba": 24.7, "Mg": 6.2, "Pt": 30.4, "Ga": 17.0}}, "structure": {"cell": {"a": 4.335, "c": 11.573}, "sites": [["Ba", "2a", 0, 0, 0], ["Mg", "2c", 0, 0.5, 0.25], ["Pt", "4e", 0, 0, 0.3784], ["Ga", "2d", 0, 0.5, 0.75]], "relaxed_in": "r²SCAN", "starting_structure": "a calculated one from the Alexandria database"}, "ground_state": {"method": "r²SCAN", "program": "our DFT code", "energy_above_hull_meV_per_atom": 66, "magnetic_order": "none"}, "run_times": {"this_property": ["Our DFT code, r²SCAN single point with Bader charges (5 atoms, 864 k-points): 18 s on 4 vCPUs (AMD EPYC)."]}}